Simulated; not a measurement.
{"formula": "Cu3Mo4O12", "space_group": "R-3", "property": "refractive index and optical absorption", "method": {"name": "r²SCAN+U by independent particles, moved to HSE06's gap, without excitons, local fields, phonons or spin–orbit coupling", "program": "dft", "known_error": "We have no test on magnets, and in our tests on 54 other crystals with direct gaps over 1.2 eV, it missed the refractive index measured below the gap by 3% on average."}, "notes": ["In a magnet one shift for all transitions is crude, and those within an ion's own shell, which colour many such crystals, are missing.", "The onsets share the error of HSE06's gap. In our tests on 44 magnetic insulators of 3d metals, HSE06 missed the measured gap, mostly an edge of absorption, by 0.7 eV on average, and was usually too wide.", "Coordinates of k are in the reciprocal axes of the conventional cell.", "The remaining notes are on the crystal's structure and ground state.", "r²SCAN binds monovalent Cu in oxides too weakly against divalent Cu and the metal, by about 0.1 eV for each Cu atom in our test against measurement. So it makes Cu₂O unstable against CuO and Cu, though the real one is stable.", "The gap in r²SCAN+U may be too narrow, but a U on Mo or W can also open a gap in a crystal that is really a metal.", "r²SCAN+U can choose the wrong magnetic order, or give one to a crystal that really has none.", "With a U, an order of the d orbitals can distort a crystal far more than it really does."], "caution": "Some of these results are doubtful; see the notes after them.", "values": {"refractive_index_at_long_wavelengths": 4.18, "electronic_permittivity": 17.5, "refractive_index_at_589_nm": 2.27, "refractive_index_at_589_nm_by_polarisation": {"across c": 2.37, "along c": 2.1}, "birefringence_at_long_wavelengths": 0.88, "birefringence_at_589_nm": 0.272, "abbe_number": null, "onset_of_direct_absorption_at_1_per_μm_eV": 0.34, "onset_above_band_gap_eV": 0.01, "onset_of_direct_absorption_at_10_per_μm_eV": 0.97, "direct_absorption_at_589_nm_per_μm": 36, "efficiency_of_an_ideal_solar_cell_0.5_μm_thick_by_direct_absorption_percent": 6.3}, "structure": {"cell": {"a": 10.573, "c": 6.485}, "sites": [["Cu", "9d", 0.5, 0, 0.5], ["Mo", "3a", 0, 0, 0], ["Mo", "9e", 0.5, 0, 0], ["O", "18f", 0.014, 0.1579, 0.1672], ["O", "18f", 0.0477, 0.2716, 0.5848]], "relaxed_in": "r²SCAN+U (U = 2.7 eV on Mo)", "starting_structure": "a calculated one from the Materials Project"}, "ground_state": {"method": "r²SCAN+U", "program": "dft", "energy_above_hull_meV_per_atom": 4, "magnetic_order": "ferrimagnetic"}, "notes_on_the_results": {"notes": ["Every transition is moved up by 0.09 eV, which makes the least direct gap 0.33 eV, as in HSE06. That is also its band gap.", "The transition across r²SCAN+U's least direct gap, at the zone-boundary point k = (0.5, 0, 0.5), is weak: its Kane energy 2|p|²/m is 0.45 eV, as a mean over polarisations (0.27 across c and 0.81 along c). The first transition at that point whose mean Kane energy is 1 eV or more lies 1.49 eV higher.", "The polarisations' onsets lie close together: their spread, from where one reaches 1 per μm to where all do, is 0.03 eV.", "Up to 7 eV, the mean ε₂, smoothed, has peaks of 14 at 1.3 eV and 6.1 at 4.6 eV.", "Light of 589 nm lies above the direct gap, so the index there is the real part of a complex one, which we haven't tested and which can change fast with the wavelength. The mean index doesn't rise from 656 nm to 486, where it is 2.62 and 1.92, so it has no Abbe number.", "Sunlight (AM1.5G) offers 68.4 mA/cm² above the band gap of 0.33 eV, of which a film 500 nm thick on a mirror, with no reflection at its front, absorbs 68.0. With only the radiative loss of a perfect absorber with that gap, a film's efficiency would be 6.3%.", "Where absorption is strong near so narrow a direct gap, a small error in that gap changes the index greatly, even at long wavelengths. So the index, the permittivity and any birefringence may be far off.", "HSE06 can hold up moments and open a false gap in a compound of a 4d or 5d metal that is really a metal, as many ruthenates and molybdates are.", "The remaining notes are on the crystal's structure and ground state.", "The crystal's relaxation began in space group Im-3 with 19 atoms in the primitive cell, and didn't keep that symmetry.", "Against the structure on which the magnetic orders were first compared, the lowest one's relaxation shifts atoms by up to 0.06 Å."]}, "run_times": {"this_property": ["HSE06 single point, 2 runs (19 atoms, 32 k-points, spin-polarised): 79 s to 7.4 min each on 16 vCPUs (AMD EPYC).", "PBEsol+U single point, 2 runs (19 atoms, 3×3×3 k-mesh, spin-polarised): 7 to 12 s each on 4 vCPUs (AMD EPYC).", "PBEsol+U search for the lowest filling of the orbitals (19 atoms, 3×3×3 k-mesh, spin-polarised, light settings): 79 s on 4 vCPUs (AMD EPYC).", "HSE06 single point with band energies, 2 runs (19 atoms, 32 k-points, bands at 7 k-points, spin-polarised): 8.0 to 9.1 min each on 16 vCPUs.", "r²SCAN+U single point with independent-particle optics, 2 runs (19 atoms, 6×6×6 k-mesh, spin-polarised): 31 s (1 k-point for the optics, 42 empty bands) and 9.6 min (70 empty bands) on 16 vCPUs (AMD EPYC).", "Together these used 9.7 vCPU-hours."]}}